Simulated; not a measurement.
{"formula": "LaPtSn", "space_group": "Pnma", "property": "Raman spectrum", "method": {"name": "harmonic modes at Γ, from force constants by perturbation theory in r²SCAN", "program": "The DFT code, with our own scripts for the modes and their symmetries", "known_error": "In our tests on 8 metals, half of 23 measured Raman lines were met within 2.1%, but three were 13 to 15% off."}, "notes": ["The lines' areas aren't calculated.", "The k-points can move a metal's low modes far: in our tests a denser mesh raised one by half in one metal, and made a large imaginary one real in another.", "The values leave out spin–orbit coupling.", "The remaining notes are on the crystal's structure and ground state.", "A real form can lie above another if it is made at high pressure or temperature. DFT can also misrank two forms, as r²SCAN puts rutile above anatase, and hcp Co above bcc."], "caution": "Some of these results are doubtful; see the notes after them.", "structure": {"cell": {"a": 7.624, "b": 4.694, "c": 8.106}, "sites": [["La", "4c", 0.0154, 0.25, 0.1954], ["Pt", "4c", 0.2921, 0.25, 0.9092], ["Sn", "4c", 0.1749, 0.25, 0.5835]], "relaxed_in": "r²SCAN", "starting_structure": "a calculated one from the Materials Project"}, "values": {"lines_allowed_by_symmetry": 18, "strongest_line_cm-1": null, "strongest_line_percent_of_area": null, "strongest_line_efficiency_1e-9_per_cm_per_sr": null, "total_efficiency_1e-9_per_cm_per_sr": null, "lines": [{"frequency_cm-1": 56, "symmetry": "B1g", "kinetic_energy_and_motion": "Pt 54%, Sn 25%, La 21%"}, {"frequency_cm-1": 60, "symmetry": "Ag", "kinetic_energy_and_motion": "Pt 66%, La 20%"}, {"frequency_cm-1": 61, "symmetry": "Ag", "kinetic_energy_and_motion": "Pt 73%, Sn 21%"}, {"frequency_cm-1": 65, "symmetry": "B3g", "kinetic_energy_and_motion": "Pt 80%, Sn 20%"}, {"frequency_cm-1": 65, "symmetry": "B2g", "kinetic_energy_and_motion": "Pt 63%, La 25%"}, {"frequency_cm-1": 77, "symmetry": "Ag", "kinetic_energy_and_motion": "La 46%, Pt 28%, Sn 26%"}, {"frequency_cm-1": 81, "symmetry": "B2g", "kinetic_energy_and_motion": "Pt 56%, La 24%, Sn 20%"}, {"frequency_cm-1": 85, "symmetry": "Ag", "kinetic_energy_and_motion": "La 80%"}, {"frequency_cm-1": 93, "symmetry": "B2g", "kinetic_energy_and_motion": "Pt 71%, La 20%"}, {"frequency_cm-1": 95, "symmetry": "B1g", "kinetic_energy_and_motion": "La 60%, Pt 37%"}, {"frequency_cm-1": 100, "symmetry": "B3g", "kinetic_energy_and_motion": "La 96%"}, {"frequency_cm-1": 112, "symmetry": "B2g", "kinetic_energy_and_motion": "La 67%, Sn 29%"}, {"frequency_cm-1": 123, "symmetry": "B2g", "kinetic_energy_and_motion": "Sn 63%, La 32%"}, {"frequency_cm-1": 140, "symmetry": "Ag", "kinetic_energy_and_motion": "Sn 51%, La 45%"}, {"frequency_cm-1": 150, "symmetry": "Ag", "kinetic_energy_and_motion": "Sn 79%, Pt 18%"}, {"frequency_cm-1": 160, "symmetry": "B3g", "kinetic_energy_and_motion": "Sn 76%, Pt 20%"}, {"frequency_cm-1": 167, "symmetry": "B2g", "kinetic_energy_and_motion": "Sn 68%, La 32%"}, {"frequency_cm-1": 174, "symmetry": "B1g", "kinetic_energy_and_motion": "Sn 72%, La 18%"}], "optical_modes_by_where_symmetry_allows_them": {"Raman": "6Ag + 3B1g + 6B2g + 3B3g", "infrared": "5B1u + 2B2u + 5B3u", "neither Raman nor infrared": "3Au"}}, "ground_state": {"method": "r²SCAN", "program": "dft", "energy_above_hull_meV_per_atom": 14, "magnetic_order": "none"}, "notes_on_the_results": {"notes": ["In r²SCAN the crystal has no gap, so any laser would be in resonance.", "A separate calculation of its harmonic spectrum, by frozen waves, found no imaginary mode at its own wavevectors.", "The remaining notes are on the crystal's structure and ground state.", "The crystal lies 14 meV per atom above another structure of this formula, one from the Materials Project in space group P-62m."]}, "run_times": {"this_property": ["r²SCAN DFPT Γ-point phonons with their ground state (12 atoms, 320 k-points): 30 min on 16 vCPUs (AMD EPYC)."]}}